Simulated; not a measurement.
{"formula": "TaMnRuGa", "space_group": "F-43m", "property": "Bader charges", "method": {"name": "r²SCAN, with Bader's analysis of the density", "program": "our DFT code", "known_error": "In our tests on over 100 crystals, our DFT code's and VASP's mean charges of an element differed by 0.01 e in the median, and by about 0.3 e at most, in perchlorates, where our DFT code's match a calculation with all the electrons."}, "notes": ["A Bader charge is not an oxidation state: in a salt it's usually smaller, and in an alloy it also counts how the atoms share the space.", "Our own script averages the atoms' charges, and gives any maximum of the density on a bond between two like atoms of a non-metal or metalloid to those atoms.", "Electrons between the atoms, as in an electride, count as an atom's unless the density has a maximum there.", "The values leave out spin–orbit coupling.", "The remaining notes are on the crystal's structure and ground state.", "r²SCAN can give a metal moments that are too large, or that the real one lacks, and can choose the wrong order."], "caution": "The crystal's structure or ground state is in some doubt; see the notes after the results.", "values": {"mean_charges_e": {"Ta": 0.95, "Mn": 0.24, "Ru": -1.17, "Ga": -0.02}, "mean_basin_volumes_Å3": {"Ta": 14.4, "Mn": 12.0, "Ru": 18.5, "Ga": 13.5}}, "structure": {"cell": {"a": 6.16}, "sites": [["Ta", "4a", 0, 0, 0], ["Mn", "4c", 0.25, 0.25, 0.25], ["Ru", "4d", 0.75, 0.75, 0.75], ["Ga", "4b", 0.5, 0.5, 0.5]], "relaxed_in": "r²SCAN", "starting_structure": "a calculated one from the Open Quantum Materials Database"}, "ground_state": {"method": "r²SCAN", "program": "our DFT code", "energy_above_hull_meV_per_atom": 110, "magnetic_order": "antiferromagnetic"}, "notes_on_the_results": {"notes": ["The remaining notes are on the crystal's structure and ground state.", "In its magnetic order, a distortion strains the crystal by up to 2.0%, which is averaged out in the structure that is given."]}, "run_times": {"this_property": ["Our DFT code, r²SCAN single point with Bader charges (8 atoms, 2,048 k-points, spin-polarised): 2.3 min on 16 vCPUs (Intel Xeon)."]}}